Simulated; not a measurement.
{"material": "Cmcm CaAg(010) on P4/mmm MnIr(110)", "family": "joints between two conductors", "design": {"substrate": "MnIr", "film": "CaAg", "fit": 1}, "method": "One abrupt interface between two stoichiometric slabs in vacuum, at 0 K, with the film strained to the substrate. Indices are on the axes of each space group's standard setting. Each crystal was relaxed beforehand in r²SCAN+rVV10 in VASP. The learned potential PET-MAD ranked its faces and endings, and with D3 chose the arrangement, and but for magnetic metals and some other magnets set the film's thinning and inner displacements and each slab's far face, which DFT holds as they are. r²SCAN+rVV10 in our DFT code (PAW, 480 eV, dipole correction) relaxed up to 6 Å on each side of the interface, and the same atoms of each slab alone, for up to three pairs of endings. The values are those of the pair with the highest work of separation less the cost of its two cuts, which is the potential's less what the bare slabs gain in DFT.", "check_against_measurements": {"summary": "The works were compared with published values for 30 pairs. The 6 pairs of solid elements, whose values rest on estimated surface energies, were 0.27 J/m² off (root mean square), but the 24 of a metal on a carbide, nitride or boride, mostly measured as liquid drops and then raised by 28% (the median by which the solid metals' calculated surface energies exceed their liquids' measured surface tensions), were 1.3 J/m² too high on average, and their differences hardly beat predicting none (1.15 against 1.26 J/m²). The work functions of 41 faces, nearly all of elements, were 0.31 eV off, and 0.11 eV too low on average. Works between other compounds, and the distance, are unchecked. About a fifth of the library was added after this comparison: most of its magnets, ordered alloys and semimetals, every crystal of over 24 atoms, and those with Pr, Nd or a noble gas.", "properties": {"work of separation": {"bar": "missed, with an error in a change of 1.18 J/m², against a bar of 0.45 and 1.44 for predicting no change", "least_change_taken_as_resolved": "1.45 J/m²"}, "contact potential": {"bar": "missed, with an error in a change of 0.41 eV, against a bar of 0.30 and 0.82 for predicting no change", "least_change_taken_as_resolved": "0.45 eV"}}}, "warnings": ["r²SCAN often makes a magnetic metal's moments too large, as it may MnIr's.", "Nothing tests how far the two crystals would react in time, or whether this interface could be grown. Other faces, endings or oxygen contents can give very different values."], "substrate": {"formula": "MnIr", "space_group": "P4/mmm", "lattice_lengths_A": [2.728, 2.728, 3.598], "face": "(110)", "cells_in_the_ending": 1, "outer_planes_before_relaxing": "MnIr, MnIr at 1.9 Å", "on_the_relaxed_bare_face": "each element's outermost atom lies at a depth of 0.0 Å for Mn and 0.1 Å for Ir", "bare_work_function_eV": 4.87}, "film": {"formula": "CaAg", "space_group": "Cmcm", "lattice_lengths_A": [3.979, 11.276, 4.695], "face": "(010)", "cells_in_the_ending": 1, "outer_planes_before_relaxing": "Ca, Ag at 0.8 Å, Ag at 2.4 Å", "on_the_relaxed_bare_face": "each element's outermost atom lies at a depth of 0.0 Å for Ca and 0.8 Å for Ag", "note": "The lattice lengths are the unstrained crystal's, and the bare levels the strained film's.", "bare_work_function_eV": 2.84}, "fit": "3 cells of CaAg(010) on 4 of MnIr(110), with [100] along [1-10], in 55.5 Å² and 84 atoms; the film is strained by +2.2% and −3.0% in the plane and +0.4% along its normal", "values": {"work_of_separation_J_per_m2": 2.46, "shortest_distance_across_A": 2.69, "contact_potential_eV": -2.03}, "standard_errors": {}, "definitions": {"work_of_separation_J_per_m2": "The energy to part the interface into two relaxed slabs, with the film still strained.", "shortest_distance_across_A": "The shortest distance between an atom of the substrate and one of the film.", "contact_potential_eV": "The film's work function less the substrate's, on the bare faces that join."}, "search": ["the learned potential PET-MAD, with D3's dispersion, relaxed 32 placings, and has a work of separation of 2.58 J/m² for this one", "MnIr ends, before relaxing and in one cell of its face, in MnIr, MnIr at 1.9 Å", "CaAg ends, before relaxing and in one cell of its face, in Ca, Ag at 0.8 Å, Ag at 2.4 Å", "MnIr's (110) is (100) on the fcc-like axes that are often used for it", "the potential has no spin, and was given V in place of Mn", "in the search, magnetic MnIr kept its bulk's structure throughout"], "other_endings": [], "bonding": "shortest distance across 2.69 Å (Ca–Ir, the film's atom first); contacts within 1.17 times their covalent radii and 0.7 Å of both atoms' shortest: Ca–Ir 7.2 per nm² at 2.69–2.98 Å, Ag–Mn 9.0 per nm² at 2.78–3.24 Å, Ag–Ir 7.2 per nm² at 2.99 Å, Ca–Mn 10.8 per nm² at 3.06–3.27 Å", "magnetism": ["bulk MnIr is antiferromagnetic, with 3.4 µB on Mn, which came lowest from 6 collinear starts in VASP's r²SCAN before it was relaxed, by 252 meV for each magnetic atom; longer and non-collinear orders weren't tried, and the real crystal's may differ", "in our DFT code's spheres, which differ from VASP's, its magnetic atoms nearest the interface have 3.7 to 3.8 µB on Mn, against 3.9 µB on Mn at the bare face; inside the slab they have 3.3 to 3.4 µB on Mn", "MnIr's cells are counted as magnetic ones, and its slab's moments needn't cancel", "with spins started as in the bulk, the joined cell has 1.4 µB, and its parts 0.5"], "moments_of_the_structures_atoms_bohr_magnetons": [0.08, -3.86, 3.52, 0.11, 0.02, -3.38, 3.46, -0.01, -0.07, -3.53, 3.78, 0.01, 0.08, -3.86, 3.52, 0.12, 0.04, -3.34, 3.39, -0.02, -0.08, -3.44, 3.73, 0.0, 0.08, -3.86, 3.52, 0.12, 0.04, -3.31, 3.33, -0.02, -0.08, -3.34, 3.84, 0.0, 0.08, -3.86, 3.52, 0.11, 0.02, -3.34, 3.39, -0.01, -0.07, -3.44, 3.73, 0.01, 0.01, 0.0, 0.0, 0.01, 0.0, 0.0, 0.0, 0.0, -0.01, -0.0, 0.01, -0.01, 0.01, 0.0, 0.0, 0.01, 0.0, -0.0, 0.0, -0.0, -0.01, -0.01, 0.01, -0.02, 0.01, 0.0, 0.0, 0.01, 0.0, -0.0, -0.0, -0.0, -0.01, -0.01, 0.01, -0.02], "structure": {"cell_A": [[0.0, 3.858, 0.0], [-14.393, 0.0, 0.0], [0.0, 0.0, 40.32]], "symbols": "Ir Mn Mn Ir Ir Mn Mn Ir Ir Mn Mn Ir Ir Mn Mn Ir Ir Mn Mn Ir Ir Mn Mn Ir Ir Mn Mn Ir Ir Mn Mn Ir Ir Mn Mn Ir Ir Mn Mn Ir Ir Mn Mn Ir Ir Mn Mn Ir Ca Ag Ag Ca Ca Ag Ag Ca Ca Ag Ag Ca Ca Ag Ag Ca Ca Ag Ag Ca Ca Ag Ag Ca Ca Ag Ag Ca Ca Ag Ag Ca Ca Ag Ag Ca", "substrate_atoms": 48, "positions_from_the_learned_potential_A": [[-9.0, 0.0, 7.03], [-10.79, 1.93, 7.03], [-10.79, 0.0, 8.96], [-9.0, 1.93, 8.96], [-9.0, 0.0, 10.89], [-10.79, 1.93, 10.89], [-10.79, 0.0, 12.82], [-9.0, 1.93, 12.82], [-9.0, 0.0, 14.74], [-10.79, 1.93, 14.74], [-10.79, 0.0, 16.67], [-9.0, 1.93, 16.67], [-5.4, 0.0, 7.03], [-7.2, 1.93, 7.03], [-7.2, 0.0, 8.96], [-5.4, 1.93, 8.96], [-5.4, 0.0, 10.89], [-7.2, 1.93, 10.89], [-7.2, 0.0, 12.82], [-5.4, 1.93, 12.82], [-5.4, 0.0, 14.74], [-7.2, 1.93, 14.74], [-7.2, 0.0, 16.67], [-5.4, 1.93, 16.67], [-1.8, 0.0, 7.03], [-3.6, 1.93, 7.03], [-3.6, 0.0, 8.96], [-1.8, 1.93, 8.96], [-1.8, 0.0, 10.89], [-3.6, 1.93, 10.89], [-3.6, 0.0, 12.82], [-1.8, 1.93, 12.82], [-1.8, 0.0, 14.74], [-3.6, 1.93, 14.74], [-3.6, 0.0, 16.67], [-1.8, 1.93, 16.67], [-12.59, 0.0, 7.03], [0.0, 1.93, 7.03], [0.0, 0.0, 8.96], [-12.59, 1.93, 8.96], [-12.59, 0.0, 10.89], [0.0, 1.93, 10.89], [0.0, 0.0, 12.82], [-12.59, 1.93, 12.82], [-12.59, 0.0, 14.74], [0.0, 1.93, 14.74], [0.0, 0.0, 16.67], [-12.59, 1.93, 16.67], [-13.2, 1.93, 33.29], [-10.8, 0.0, 32.51], [-13.2, 0.01, 30.89], [-10.8, 1.93, 30.12], [-13.2, 0.0, 27.72], [-10.8, 1.93, 26.94], [-13.2, 1.93, 25.28], [-10.8, 0.0, 24.5], [-13.17, 1.93, 22.01], [-10.81, 0.01, 21.39], [-13.02, 0.0, 19.05], [-10.8, 1.93, 19.13], [-8.4, 1.93, 33.29], [-6.0, 0.0, 32.51], [-8.4, 0.01, 30.89], [-6.01, 1.93, 30.12], [-8.41, 0.0, 27.72], [-6.01, 1.93, 26.94], [-8.41, 1.93, 25.28], [-6.01, 0.0, 24.5], [-8.44, 1.93, 22.01], [-6.0, 0.0, 21.49], [-8.59, 0.0, 19.05], [-6.17, 1.93, 19.23], [-3.6, 1.93, 33.29], [-1.2, 0.0, 32.51], [-3.6, 0.01, 30.89], [-1.21, 1.93, 30.12], [-3.61, 0.0, 27.72], [-1.21, 1.93, 26.94], [-3.61, 1.93, 25.28], [-1.21, 0.0, 24.5], [-3.61, 1.93, 22.07], [-1.22, 0.0, 21.49], [-3.61, 0.0, 19.49], [-1.05, 1.93, 19.24]], "relaxed_positions_A": [[-9.0, 0.0, 7.03], [-10.79, 1.93, 7.03], [-10.79, 0.0, 8.96], [-9.0, 1.93, 8.96], [-9.0, 0.0, 10.89], [-10.79, 1.93, 10.89], [-10.79, 0.0, 12.86], [-9.0, 1.93, 12.84], [-9.0, 0.0, 14.81], [-10.8, 1.93, 14.87], [-10.8, 0.0, 16.72], [-8.9, 1.93, 16.8], [-5.4, 0.0, 7.03], [-7.2, 1.93, 7.03], [-7.2, 0.0, 8.96], [-5.4, 1.93, 8.96], [-5.4, 0.0, 10.89], [-7.2, 1.93, 10.89], [-7.21, 0.0, 12.82], [-5.41, 1.93, 12.78], [-5.38, -0.0, 14.7], [-7.2, 1.93, 14.75], [-7.14, 0.0, 16.66], [-5.32, 1.93, 16.52], [-1.8, 0.0, 7.03], [-3.6, 1.93, 7.03], [-3.6, 0.0, 8.96], [-1.8, 1.93, 8.96], [-1.8, 0.0, 10.89], [-3.6, 1.93, 10.89], [-3.6, -0.0, 12.78], [-1.79, 1.93, 12.78], [-1.81, -0.0, 14.7], [-3.6, 1.93, 14.65], [-3.6, -0.0, 16.78], [-1.87, 1.93, 16.52], [-12.59, 0.0, 7.03], [0.0, 1.93, 7.03], [0.0, 0.0, 8.96], [-12.59, 1.93, 8.96], [-12.59, 0.0, 10.89], [0.0, 1.93, 10.89], [0.02, -0.0, 12.82], [-12.59, 1.93, 12.84], [-12.59, 0.0, 14.81], [0.01, 1.93, 14.75], [-0.06, 0.0, 16.66], [-12.69, 1.93, 16.79], [-13.2, 1.93, 33.26], [-10.8, 0.0, 32.48], [-13.2, 0.0, 30.86], [-10.8, 1.93, 30.09], [-13.21, 0.0, 27.69], [-10.81, 1.93, 26.91], [-13.21, 1.93, 25.25], [-10.81, 0.0, 24.47], [-13.2, 1.93, 21.96], [-10.81, 0.0, 21.37], [-13.05, 0.0, 19.06], [-10.8, 1.93, 19.1], [-8.4, 1.93, 33.26], [-6.0, 0.0, 32.48], [-8.4, 0.0, 30.86], [-6.01, 1.93, 30.09], [-8.41, 0.0, 27.69], [-6.01, 1.93, 26.91], [-8.41, 1.93, 25.25], [-6.01, 0.0, 24.47], [-8.41, 1.93, 21.96], [-5.99, 0.0, 21.39], [-8.56, 0.0, 19.05], [-6.13, 1.93, 19.09], [-3.61, 1.93, 33.26], [-1.21, 0.0, 32.48], [-3.61, 0.0, 30.86], [-1.21, 1.93, 30.09], [-3.61, 0.0, 27.69], [-1.21, 1.93, 26.91], [-3.61, 1.93, 25.25], [-1.21, 0.0, 24.47], [-3.61, 1.93, 22.06], [-1.23, 0.0, 21.4], [-3.61, 0.0, 19.58], [-1.08, 1.93, 19.09]], "largest_force_eV_per_A": 0.041}, "run_times": ["structure search with the learned potential PET-MAD and D3 (84 atoms): 98 s on 16 vCPUs (AMD EPYC).", "r²SCAN+rVV10 relaxation of a slab in our DFT code, 2 runs (48 to 84 atoms): 72 to 2,852 s each on 16 vCPUs (AMD EPYC, Intel Xeon).", "r²SCAN+rVV10 single point of a slab in our DFT code, 2 runs (48 to 84 atoms): 16 to 1,638 s each on 16 vCPUs (AMD EPYC, Intel Xeon).", "r²SCAN+rVV10 relaxation of a slab in our DFT code (36 atoms): 67 s on 16 vCPUs (Intel Xeon).", "r²SCAN+rVV10 single point of a slab in our DFT code (36 atoms): 63 s on 16 vCPUs (AMD EPYC)."]}